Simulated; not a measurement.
{"formula": "Y4AuSe2S", "space_group": "P2/m", "property": "optical response and colour of a metal", "method": {"name": "r²SCAN", "program": "dft", "known_error": "In our tests on 21 metals, its reflectance near 633 nm missed the measured one by 4 percentage points in the median, but by 19 to 28 in copper, TiN and AuAl₂, and in an earlier test by 38 in VN."}, "notes": ["The spectrum is that of independent particles, without local fields or spin–orbit coupling. The free electrons' damping isn't calculated, but taken as 0.1 eV. The transitions between bands are smeared by 0.1 eV, and their lifetimes, which would smooth peaks and dips, are left out.", "A reflectance is a flat surface's at normal incidence, and the colour is that of its mirror reflection in daylight. They and ε are means over polarisations. The film is free-standing and has that mean ε, and the sunlight is AM1.5G. The sphere is far smaller than the wavelength, and a value for a range is a mean over photon energy.", "The lowest plasmon is taken as the first energy at which ε₁ rises through zero with an ε₂ under 2, or under 5 if that zero is sharp. The strongest peak of energy loss can lie far higher. Over 8 eV ε₁ often grazes zero, so the plasmon can be many eV wide, and another zero could have counted. Its energy hasn't been tested against measurement."], "values": {"unscreened_plasma_energy_of_free_electrons_eV": 2.96, "least_unscreened_plasma_energy_over_polarisations_eV": 2.5, "polarisation_of_plasmon_and_onset": "in the direction in which the crystal conducts best", "lowest_plasmon_eV": 12.69, "interband_onset_eV": null, "reflectance_percent": {"450 nm": 31, "550 nm": 36, "633 nm": 38, "650 nm": 39}, "permittivity_at_633_nm": {"ε1": 0.79, "ε2": 8.1}, "interband_ε2": {"0.5 eV": 37, "0.75 eV": 32, "1 eV": 22, "1.25 eV": 14, "1.5 eV": 12, "2 eV": 8.2, "3 eV": 5.0, "5 eV": 6.1}, "colour_CIELAB": {"L*": 67, "a*": 0, "b*": 7, "C*": 7}, "sunlight_absorbed_by_an_opaque_piece_percent": 54, "daylight_through_a_10_nm_film_percent": 48, "width_of_hyperbolic_range_eV": 0.0, "absorption_of_a_small_sphere_in_water_um2_per_um3": {"400 to 700 nm": 27, "700 to 1350 nm": 11}, "mean_interband_ε2_from_800_to_2500_nm": 22}, "structure": {"cell": {"a": 7.128, "b": 3.986, "c": 7.139, "beta": 108.79}, "sites": [["Y", "2m", 0.2383, 0, 0.7441], ["Y", "2n", 0.2399, 0.5, 0.2474], ["Au", "1a", 0, 0, 0], ["Se", "1e", 0.5, 0.5, 0], ["Se", "1g", 0.5, 0, 0.5], ["S", "1f", 0, 0.5, 0.5]], "relaxed_in": "r²SCAN", "starting_structure": "a calculated one from the Alexandria database"}, "ground_state": {"method": "r²SCAN", "program": "dft", "energy_above_hull_meV_per_atom": 30, "magnetic_order": "none"}, "notes_on_the_results": {"notes": ["The free electrons' plasma energy is 2.96 eV (3.3 at 37° from a, 3.1 along b and 2.5 at 18° from c). The plasmon is given for light polarised in the direction in which the crystal conducts best. That polarisation's ε₁ first rises through zero at 1.71 eV, but with an ε₂ of 7.8 that is too damped to count as a plasmon. The lowest zero that is sharp, or has little loss, is the plasmon at 12.69 eV.", "Up to 8 eV, the mean ε₂ of the transitions between bands has a local peak of 8.0 at 6.5 eV. For light polarised in the direction in which the crystal conducts best, the ε₂ of the transitions between bands is already over 1 at 0.3 eV, the lowest energy that is looked at, so no onset is given. A clear window, in which it stays under 1 just above the plasmon, is looked for only where the plasmon lies under 5 eV.", "At 633 nm, by axis, ε is −1.5 + 6.0i along b, 1.6 + 9.8i at 12° from a and 2.3 + 8.7i at 31° from c. Depending on the polarisation, the reflectance runs from 35 to 40%, a contrast of 6 points by the unrounded values.", "Between 0.5 and 5 eV, a small sphere of it in water absorbs with its most prominent peak at 3.09 eV, where its cross-section for each volume is 36 μm² per μm³ and ε is 0.46 + 5.0i for the polarisation that absorbs most. The sphere's plasmon needs ε₁ near −3.5 and a small ε₂.", "From 1.30 eV to 2.25 eV, ε₁ is negative for one polarisation and positive for another, and that is the widest of several such stretches. But to count as hyperbolic it has to be larger in size than ε₂ in both, and no such range is 0.05 eV wide. Within that stretch it comes nearest at 1.95 eV, where ε is −1.7 + 5.9i along b and 2.3 + 8.6i at 31° from c."]}, "run_times": {"this_property": ["r²SCAN single point with independent-particle optics (8 atoms, 324 k-points, 125 bands, k·p interpolation between the k-points): 2.2 min on 4 vCPUs (AMD EPYC)."]}}